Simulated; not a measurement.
{"title": "First ligand exchange, on Si(100)-(2×1), with one NH₂ and one H on each dimer, and every NH₂ on the same side of the row: SiCl₄ binds at N–H and loses Cl as HCl", "sort": "first ligand exchange", "process": "Steps of this sort occur in a precursor's half-cycle of atomic layer deposition. These molecules and this surface are one of many combinations that were calculated for comparison, and need not be a working process.", "equation": "N–H* + SiCl₄ → N–SiCl₃* + HCl", "notation": "A star marks what is bound to the surface.", "surface": "Si(100)-(2×1), with one NH₂ and one H on each dimer, and every NH₂ on the same side of the row", "molecules": ["SiCl₄, silicon tetrachloride", "HCl, hydrogen chloride"], "series": [{"series": "on several surfaces: SiCl₄ binds at X–H and loses Cl as HCl", "what_changes": "the surface", "here": "Si(100)-(2×1), with one NH₂ and one H on each dimer, and every NH₂ on the same side of the row"}, {"series": "on Si(100)-(2×1), with one NH₂ and one H on each dimer, and every NH₂ on the same side of the row: MCl₄ binds at N–H and loses Cl as HCl", "what_changes": "the central atom M", "here": "Si"}, {"series": "on Si(100)-(2×1), with one NH₂ and one H on each dimer, and every NH₂ on the same side of the row: a precursor of Si binds at N–H and loses Cl as HCl", "what_changes": "the rest of the precursor", "here": "SiCl₄"}], "method": {"slab": "The slab was cut from the bulk crystal, with 7 atomic layers and an H-capped back. The lowest 2 layers and their H are held. The top's arrangement is the lowest in DFT of several that annealing with the learned potential PET-MAD-S proposed. The cell has r²SCAN+rVV10's own lattice constants. For this record DFT relaxed all but the 32 held atoms of the slab's 88 (Si₅₆N₄H₂₈), in a periodic cell of 10.87 by 10.87 Å at 90° (1.18 nm²) that is 30 Å high. Any DFT that went into making the slab beforehand, as for its lattice constants, was done in our DFT code, another plane-wave PAW code.", "dft": "Plane-wave PAW DFT in VASP 6.6.1, with a cutoff of 500 eV, a 2×2 mesh of k-points shifted from Γ by 0.5 and 0.5 of a step, Gaussian smearing of 0.01 eV and a dipole correction. Each gas is one molecule in a box, at the same cutoff. The PAW datasets are VASP's Cl_h, H_GW, N_GW_new and Si, whose projectors are applied in real space on slabs. Structures were converged on r²SCAN+rVV10's own forces, to 0.03 eV/Å unless a doubt says otherwise, by our optimiser, in which a learned potential only chooses the next point. Each energy is then a single point from a fresh start, with its total moment held at a whole number. Where a closed shell on a slab had orbitals that polarise easily, or a narrow gap, a start with opposed moments was tried too, and a triplet if that won, if the gap was narrow or, in r²SCAN+rVV10, if one atom had filled and empty levels close together. A molecule with a small gap was tried at other total moments. Other methods began from r²SCAN+rVV10's moments, and on a slab kept an open shell's total. The lowest state is given, and that search can miss a lower one. The values in HSE06-D3(BJ), rev-vdW-DF2 and RPBE are such single points on r²SCAN+rVV10's structures, and not those methods' own minima or saddles. RPBE has no dispersion term, so can put a state that dispersion binds, as it does a large adsorbed molecule, far too high. Short launches in RPBE start each run, seed its spins, and print the charges of r²SCAN+rVV10's orbitals, which they then hold still. Their energies and forces, of which VASP can warn, aren't used.", "search": "Paths were searched with the potential PET-MAD (PET-MAD-S 1.6, learned from r²SCAN without spin), with D3(BJ) added. From 6 choices of reacting atoms it relaxed 253 poses with the bonds half made, tried to climb from 33 of them to saddles, and drove the bonds from 20 other starts, and found 31 paths, repeats included. The choices were of these sorts: at an NH₂ bonded to one Si, with that group's own hydrogen; at an NH₂ bonded to one Si, with the proton brought to an NH₂ bonded to one Si. A second learned potential made 158 further searches for saddles and relaxed 200 poses of the adsorbed gas. 8 of the lowest paths were then tried in DFT. Each saddle has a negative curvature in DFT, and was followed down on both sides. A lower path, or another reaction altogether, may exist. Any barrier between the gas and the path's start wasn't searched for in DFT.", "clusters": "A value “on a cluster” is the slab's in HSE06-D3(BJ), plus the named method's less HSE06-D3(BJ)'s on H5Cl4NSi2, which is cut from each structure around the reacting atoms, with H on its 3 cut bonds. A gas is its own cluster. Those runs are PySCF's, all-electron and scalar-relativistic (X2C), with density fitting and no counterpoise correction. The functionals are in x2c-TZVPPall with added diffuse functions, and the VV10 and rVV10 terms are evaluated on densities that were converged without them. CCSD(T) is on restricted Hartree–Fock orbitals in x2c-TZVPPall, with a frozen core, and without the empty natural orbitals that MP2 and HSE06 hardly fill. MP2 adds those orbitals and the step to x2c-QZVPPall with diffuse functions, without extrapolating. Whatever the cluster leaves out, such as most of a molecule's binding by dispersion, stays the hybrid's. As a test of the cut, the change from r²SCAN+rVV10 to HSE06-D3(BJ) in the barrier differs by 0.07 eV between cluster and slab, or 30% of that value. In six other cases, ωB97M-V's values on a cluster lay a mean 0.07 eV (6%) from its values on the whole slab in our DFT code, mostly binding more, and 0.19 eV (25%) for one adsorption.", "zero_point_terms": "They are harmonic, from the vibrations of 9 atoms at and around the reacting bonds, with all the others held. Each is for r²SCAN+rVV10's own states, and needn't suit a method whose value is between others. DFT's are from central differences of 0.03 Å, which soften the turning of an X–H, so that a free H₂'s or HF's reads up to about 200i cm⁻¹. "}, "known_errors": ["This sort of step missed our check against measurements. Against 4 measured apparent activation energies, of silanes with silica's OH and of water with Al–CH₃, with zero-point terms added, r²SCAN+rVV10 was off by 0.27 eV on average (31% of their mean size), and too low in 2. On the same structures the error was 0.26 eV (30%) in HSE06-D3(BJ), 0.28 eV (33%) in rev-vdW-DF2, 0.48 eV (56%) in RPBE. Of 5 differences over 0.3 eV between those cases, r²SCAN+rVV10 had the right sign in 3, and was off by 0.45 eV (55%) on average. One reference was measured in supercritical CO₂, and one is our slope through two measured rates. No barrier of a metal precursor, or on a nitride, was checked. As a rough test of energies, one molecule's ligand exchanges in r²SCAN+rVV10 released this share of a whole cycle's measured heat, which includes the film's condensation: 72% for Al₂O₃. These checks, and any counts of repeated searches, are from calculations in our DFT code, another code. On our DFT code's structures for 81 cases, VASP's barriers and energies differed from that code's by a mean 0.016 eV in r²SCAN+rVV10 (1.4% of their mean size), by 0.009 eV or less in HSE06-D3(BJ) and RPBE (under 1%), and by 0.031 eV in rev-vdW-DF2 (3%). In the 38 quickest of 64 cases that were repeated whole, r²SCAN+rVV10's values differed by a median 0.013 eV (1%). But three of those searches ended with another path or site, and had values up to fourfold, or 1.5 eV, apart.", "In 97 random steps of this kind, searched with one potential, a second search with twice the tries found a path more than 0.1 eV lower, or one with no barrier, in 16, where barriers averaged 0.9 eV. Three slower ones hadn't ended, and neither search can find a mechanism that wasn't among its routes.", "In our DFT code, a finer k-mesh moved barriers and reaction energies by under 0.01 eV on average (under 1%), and by 0.17 eV at most.", "Energies are electronic ones, extrapolated to no smearing, with no zero-point, thermal or entropy terms and no spin–orbit coupling. They hold for this slab and coverage, and the slab's size wasn't varied for this case."], "reacting_bonds": {"site_and_mechanism": "at an NH₂ bonded to one Si, with that group's own hydrogen", "bonds_to_form": ["Si89–N86"], "bonds_to_break": ["N86–H87", "Si89–Cl91"], "pairs_that_the_search_drew_together": ["H87–Cl91"]}, "outcome": "Two saddles were found on the path.", "values": [{"quantity": "barrier", "definition": "The energy of saddle 1 less that of the adsorbed complex. It's the path's largest rise from a minimum to a later saddle. The path itself starts 0.04 eV above the latter, and no barrier between those two was calculated. In CCSD(T) on a cluster, HSE06-D3(BJ), rev-vdW-DF2, RPBE and ωB97M-V on a cluster, another of the path's saddles or minima gives a larger value, which is the one given.", "eV": {"r²SCAN+rVV10": 0.22, "CCSD(T) on a cluster": 0.25, "HSE06-D3(BJ)": 0.24, "rev-vdW-DF2": 0.21, "RPBE": 1.12, "ωB97M-V on a cluster": 0.22}, "agreement": "The slab's 3 methods with dispersion span 0.03 eV, or 14% of r²SCAN+rVV10's value.", "zero_point_term_to_add_eV": {"r²SCAN+rVV10": 0.03}}, {"quantity": "saddle's energy from the gas", "definition": "The energy of saddle 1 less that of the reactants apart. It's negative where the saddle lies below the gas's level. In CCSD(T) on a cluster and RPBE, another of the path's saddles or minima gives a larger value, which is the one given.", "eV": {"r²SCAN+rVV10": -0.11, "CCSD(T) on a cluster": -0.17, "HSE06-D3(BJ)": -0.24, "rev-vdW-DF2": -0.14, "RPBE": 1.31, "ωB97M-V on a cluster": -0.24}, "agreement": "RPBE, without dispersion, has the opposite sign to r²SCAN+rVV10.", "zero_point_term_to_add_eV": {"r²SCAN+rVV10": 0.05}}, {"quantity": "reverse barrier", "definition": "The energy of saddle 1 less that of the path's end. It's the largest such rise on the way back from the path's end. In CCSD(T) on a cluster and RPBE, another of the path's saddles or minima gives a larger value, which is the one given.", "eV": {"r²SCAN+rVV10": 0.29, "CCSD(T) on a cluster": 0.35, "HSE06-D3(BJ)": 0.3, "rev-vdW-DF2": 0.27, "RPBE": 0.4, "ωB97M-V on a cluster": 0.25}, "agreement": "The slab's 3 methods with dispersion span 0.03 eV, or 10% of r²SCAN+rVV10's value.", "zero_point_term_to_add_eV": {"r²SCAN+rVV10": 0.1}}, {"quantity": "largest rise", "definition": "Each method's own largest rise from one state to a later one, between the reactants and the products, among the states that it calculated. In r²SCAN+rVV10 it's from the path's end to the products apart.", "eV": {"r²SCAN+rVV10": 0.24, "CCSD(T) on a cluster": 0.25, "HSE06-D3(BJ)": 0.25, "rev-vdW-DF2": 0.23, "RPBE": 1.31, "ωB97M-V on a cluster": 0.22}, "agreement": "The slab's 3 methods with dispersion span 0.02 eV, or 8% of r²SCAN+rVV10's value.", "zero_point_term_to_add_eV": {"r²SCAN+rVV10": -0.06}}, {"quantity": "adsorption energy"}, {"quantity": "reaction energy", "definition": "The energy of the products apart less that of the reactants apart. It's negative where the step releases energy. The surface after was relaxed from this path's end, and may not be in its lowest form.", "eV": {"r²SCAN+rVV10": -0.16, "CCSD(T) on a cluster": -0.35, "HSE06-D3(BJ)": -0.3, "rev-vdW-DF2": -0.18, "RPBE": 0.48, "ωB97M-V on a cluster": -0.32}, "agreement": "The slab's 3 methods with dispersion agree on the sign, and span 0.14 eV, or 87% of r²SCAN+rVV10's value. RPBE, without dispersion, has the opposite sign to r²SCAN+rVV10.", "zero_point_term_to_add_eV": {"r²SCAN+rVV10": -0.11}}, {"quantity": "reaction energy before anything leaves", "definition": "The energy of the path's end less that of the reactants apart.", "eV": {"r²SCAN+rVV10": -0.4, "CCSD(T) on a cluster": -0.52, "HSE06-D3(BJ)": -0.55, "rev-vdW-DF2": -0.41, "RPBE": 0.92, "ωB97M-V on a cluster": -0.49}, "agreement": "The slab's 3 methods with dispersion agree on the sign, and span 0.15 eV, or 38% of r²SCAN+rVV10's value. RPBE, without dispersion, has the opposite sign to r²SCAN+rVV10.", "zero_point_term_to_add_eV": {"r²SCAN+rVV10": -0.05}}, {"quantity": "desorption energy of what leaves", "definition": "The energy of the products apart less that of the path's end. It includes the surface's relaxation afterwards, and no barrier to it was searched for.", "eV": {"r²SCAN+rVV10": 0.24, "CCSD(T) on a cluster": 0.17, "HSE06-D3(BJ)": 0.25, "rev-vdW-DF2": 0.23, "RPBE": -0.44, "ωB97M-V on a cluster": 0.17}, "agreement": "The slab's 3 methods with dispersion agree on the sign, and span 0.02 eV, or 8% of r²SCAN+rVV10's value. RPBE, without dispersion, has the opposite sign to r²SCAN+rVV10.", "zero_point_term_to_add_eV": {"r²SCAN+rVV10": -0.06}}], "rate_constants": {"about": "log₁₀ of rates in s⁻¹ over one saddle at one site, by harmonic transition-state theory. Each takes its method's energies, and r²SCAN+rVV10's quantum vibrations of the atoms that the zero-point terms cover, with those under 50 cm⁻¹ raised to that. The spread is that of the methods with dispersion. It isn't the whole error, since tunnelling, other paths, anharmonic motion and the other atoms' entropy are left out. None is given where a barrier is too low for the theory, or from a molecule that the method binds by under 3kT. They haven't been checked against measurements, and aren't rates of growth or etching.", "tables": [{"of": "From the gas over saddle 1. It's for a free site and an ideal gas at 1 Torr, and holds while adsorbed molecules mostly desorb again. None is given where they would mostly fill the site. In RPBE another saddle or minimum gives a larger rise, so there the step is probably slower.", "rates": [{"celsius": 100, "log10_per_second": {"r²SCAN+rVV10": 0.8, "CCSD(T) on a cluster": 1.8, "HSE06-D3(BJ)": 2.6, "rev-vdW-DF2": 1.1, "RPBE": -14.9, "ωB97M-V on a cluster": 2.5}, "spread_in_decades": 1.8}, {"celsius": 200, "log10_per_second": {"r²SCAN+rVV10": 0.7, "CCSD(T) on a cluster": 1.5, "HSE06-D3(BJ)": 2.1, "rev-vdW-DF2": 0.9, "RPBE": -11.7, "ωB97M-V on a cluster": 2.1}, "spread_in_decades": 1.4}, {"celsius": 300, "log10_per_second": {"r²SCAN+rVV10": 0.7, "CCSD(T) on a cluster": 1.3, "HSE06-D3(BJ)": 1.8, "rev-vdW-DF2": 0.9, "RPBE": -9.6, "ωB97M-V on a cluster": 1.8}, "spread_in_decades": 1.1}, {"celsius": 400, "log10_per_second": {"r²SCAN+rVV10": 0.7, "CCSD(T) on a cluster": 1.2, "HSE06-D3(BJ)": 1.7, "rev-vdW-DF2": 0.8, "RPBE": -8.0, "ωB97M-V on a cluster": 1.6}, "spread_in_decades": 1.0}]}, {"of": "From the adsorbed complex over saddle 1. The molecule can desorb instead, so this doesn't rank gases by how readily they react. In CCSD(T) on a cluster, HSE06-D3(BJ), RPBE and ωB97M-V on a cluster another saddle or minimum gives a larger rise, so there the step is probably slower.", "rates": [{"celsius": 100, "log10_per_second": {"r²SCAN+rVV10": 8.0, "CCSD(T) on a cluster": 8.4, "HSE06-D3(BJ)": 8.8, "rev-vdW-DF2": 8.4, "RPBE": null, "ωB97M-V on a cluster": 8.9}, "spread_in_decades": 0.9}, {"celsius": 200, "log10_per_second": {"r²SCAN+rVV10": 8.7, "CCSD(T) on a cluster": 8.9, "HSE06-D3(BJ)": 9.3, "rev-vdW-DF2": 9.0, "RPBE": null, "ωB97M-V on a cluster": 9.4}, "spread_in_decades": 0.7}, {"celsius": 300, "log10_per_second": {"r²SCAN+rVV10": 9.1, "CCSD(T) on a cluster": 9.3, "HSE06-D3(BJ)": 9.6, "rev-vdW-DF2": 9.4, "RPBE": null, "ωB97M-V on a cluster": 9.7}, "spread_in_decades": 0.6}, {"celsius": 400, "log10_per_second": {"r²SCAN+rVV10": 9.4, "CCSD(T) on a cluster": 9.6, "HSE06-D3(BJ)": 9.8, "rev-vdW-DF2": 9.6, "RPBE": null, "ωB97M-V on a cluster": 9.9}, "spread_in_decades": 0.5}]}, {"of": "Backwards from the path's end over saddle 1. The molecule can desorb instead, so this doesn't rank gases by how readily they react. In RPBE another saddle or minimum gives a larger rise, so there the step is probably slower.", "rates": [{"celsius": 100, "log10_per_second": {"r²SCAN+rVV10": 6.9, "CCSD(T) on a cluster": 6.3, "HSE06-D3(BJ)": 6.6, "rev-vdW-DF2": 7.1, "RPBE": null, "ωB97M-V on a cluster": 7.4}, "spread_in_decades": 1.1}, {"celsius": 200, "log10_per_second": {"r²SCAN+rVV10": 8.0, "CCSD(T) on a cluster": null, "HSE06-D3(BJ)": 7.8, "rev-vdW-DF2": 8.1, "RPBE": null, "ωB97M-V on a cluster": null}}, {"celsius": 300, "log10_per_second": {"r²SCAN+rVV10": 8.7, "CCSD(T) on a cluster": null, "HSE06-D3(BJ)": 8.6, "rev-vdW-DF2": 8.8, "RPBE": null, "ωB97M-V on a cluster": null}}, {"celsius": 400, "log10_per_second": {"r²SCAN+rVV10": 9.2, "CCSD(T) on a cluster": null, "HSE06-D3(BJ)": 9.1, "rev-vdW-DF2": null, "RPBE": null, "ωB97M-V on a cluster": null}}]}]}, "notes": ["N86–H87 parted between intermediate 3 and the path's end, along a rough scan that rose by 0.01 eV at most and stayed below the highest saddle.", "Where two minima follow each other on the path, the saddle between them wasn't located. They can differ in conformation or in bonding.", "A separate search over sites and conformers found no product of this equation alone that lies more than 0.05 eV below this path's.", "HSE06-D3(BJ)'s exact exchange is on VASP's coarser grid (PRECFOCK = Fast). "], "states": {"about": "All of these are r²SCAN+rVV10's, unless a key names another method. An atom's number is its place in the cell, and a bonded neighbour is any atom within about 1.3 times the sum of the covalent radii, which at a saddle can be a mere contact. Energies count from the surface before the step, with any arriving gas far away. An imaginary wavenumber is from DFT's curvature along a direction that the optimiser's model gave, so its size is roughly a lower limit. Stiff vibrations are the harmonic ones above 1300 cm⁻¹, of the atoms around the reacting bonds alone. A slab's gap and edges are those of the whole thin slab at its k-points, surface states and underside included, so they aren't the material's own. Those points omit Γ, so they can overstate even the slab's gap, and serve only to compare states. Where a molecule has no bound empty level, its LUMO is a state of its box. The dipole is the whole cell's, and is positive where its positive end is on top. Bader's charges are left out where their basins were doubtful, and on a slab with covalent bonds between like atoms, where their signs can mislead. Hirshfeld's are on another scale, and are usually several times smaller. ", "in_order": [{"state": "the surface before the step", "is": "a minimum", "lengths_Å": {"N86–H87": 1.01}, "stiff_vibrations_per_cm": [1567, 3480, 3567], "bonded_neighbours_Å": {"N86": "H88 1.01, H87 1.01, Si56 1.74", "H87": "N86 1.01"}, "hirshfeld_charges_e": {"N86": -0.3, "H87": 0.11}, "gap_eV": {"r²SCAN+rVV10": 1.52, "HSE06-D3(BJ)": 1.96}, "band_edges_from_the_vacuum_eV": {"r²SCAN+rVV10": {"highest_filled": -4.53, "lowest_empty": -3.01}, "HSE06-D3(BJ)": {"highest_filled": -4.82, "lowest_empty": -2.85}}, "dipole_e_Å": 0.43}, {"state": "the arriving gas", "is": "a molecule of SiCl₄", "lengths_Å": {"Si89–Cl91": 2.02}, "bonded_neighbours_Å": {"Si89": "Cl91 2.02, Cl93 2.02, Cl92 2.02, Cl90 2.02", "Cl91": "Si89 2.02"}, "hirshfeld_charges_e": {"Si89": 0.34, "Cl91": -0.09}, "homo_lumo_gap_eV": {"r²SCAN+rVV10": 7.12, "HSE06-D3(BJ)": 7.92}}, {"state": "the adsorbed complex", "is": "a minimum off the path, the lowest that was found with the gas whole, which may lie at another site", "energy_eV": -0.34, "lengths_Å": {"Si89–Cl91": 2.02, "Cl91–H87": 2.84, "Cl93–H74": 2.84}, "stiff_vibrations_per_cm": [1558, 3477, 3573], "bonded_neighbours_Å": {"H74": "N73 1.01", "H87": "N86 1.01", "Si89": "Cl91 2.02, Cl93 2.02, Cl92 2.02, Cl90 2.02", "Cl91": "Si89 2.02", "Cl93": "Si89 2.02"}, "hirshfeld_charges_e": {"H74": 0.09, "H87": 0.08, "Si89": 0.35, "Cl91": -0.05, "Cl93": -0.04}, "gap_eV": {"r²SCAN+rVV10": 1.52, "HSE06-D3(BJ)": 1.97}, "dipole_e_Å": 0.37}, {"state": "the path's start", "is": "a minimum", "energy_eV": -0.3, "lengths_Å": {"Si89–N86": 3.72, "N86–H87": 1.01, "Si89–Cl91": 2.03, "H87–Cl91": 2.89}}, {"state": "saddle 1", "is": "a saddle", "energy_eV": -0.11, "lengths_Å": {"Si89–N86": 2.59, "N86–H87": 1.02, "Si89–Cl91": 2.04, "H87–Cl91": 2.64}, "angles_deg": {"H87–N86–Si89": 96, "Cl91–Si89–N86": 78}, "stiff_vibrations_per_cm": [1565, 3352, 3490], "bonded_neighbours_Å": {"N86": "H87 1.02, H88 1.03, Si56 1.79", "H87": "N86 1.02", "Si89": "Cl93 2.04, Cl91 2.04, Cl92 2.05, Cl90 2.07", "Cl91": "Si89 2.04"}, "hirshfeld_charges_e": {"N86": -0.28, "H87": 0.09, "Si89": 0.36, "Cl91": -0.09}, "gap_eV": {"r²SCAN+rVV10": 1.55, "HSE06-D3(BJ)": 1.99}, "dipole_e_Å": 0.17}, {"state": "intermediate 1", "is": "a minimum", "energy_eV": -0.25, "lengths_Å": {"Si89–N86": 2.03, "N86–H87": 1.02, "Si89–Cl91": 2.09, "H87–Cl91": 2.59}}, {"state": "intermediate 2", "is": "a minimum", "energy_eV": -0.34, "lengths_Å": {"Si89–N86": 1.84, "N86–H87": 1.02, "Si89–Cl91": 2.22, "H87–Cl91": 2.41}, "stiff_vibrations_per_cm": [1560, 2960, 3402], "bonded_neighbours_Å": {"N86": "H87 1.02, H88 1.05, Si89 1.84, Si56 1.90", "H87": "N86 1.02", "Si89": "N86 1.84, Cl90 2.05, Cl93 2.07, Cl91 2.22, Cl92 2.24", "Cl91": "Si89 2.22"}, "hirshfeld_charges_e": {"N86": -0.2, "H87": 0.11, "Si89": 0.36, "Cl91": -0.18}, "gap_eV": {"r²SCAN+rVV10": 1.55, "HSE06-D3(BJ)": 2.0}, "dipole_e_Å": -0.12}, {"state": "saddle 2", "is": "a saddle", "energy_eV": -0.14, "lengths_Å": {"Si89–N86": 1.8, "N86–H87": 1.03, "Si89–Cl91": 2.82, "H87–Cl91": 2.23}, "angles_deg": {"H87–N86–Si89": 103, "Cl91–Si89–N86": 71}, "stiff_vibrations_per_cm": [1512, 2785, 3257], "bonded_neighbours_Å": {"N86": "H87 1.03, H88 1.06, Si89 1.80, Si56 1.92", "H87": "N86 1.03", "Si89": "N86 1.80, Cl90 2.02, Cl93 2.03, Cl92 2.08", "Cl91": "none"}, "hirshfeld_charges_e": {"N86": -0.2, "H87": 0.1, "Si89": 0.39, "Cl91": -0.3}, "gap_eV": {"r²SCAN+rVV10": 1.58, "HSE06-D3(BJ)": 2.02}, "dipole_e_Å": -0.01}, {"state": "intermediate 3", "is": "a minimum", "energy_eV": -0.35, "lengths_Å": {"Si89–N86": 1.76, "N86–H87": 1.15, "Si89–Cl91": 3.67, "H87–Cl91": 1.73}, "stiff_vibrations_per_cm": [1337, 1590, 3204], "bonded_neighbours_Å": {"N86": "H88 1.04, H87 1.15, Si89 1.76, Si56 1.88", "H87": "N86 1.15", "Si89": "N86 1.76, Cl90 2.01, Cl93 2.01, Cl92 2.02", "Cl91": "none"}, "hirshfeld_charges_e": {"N86": -0.22, "H87": 0.05, "Si89": 0.41, "Cl91": -0.31}, "gap_eV": {"r²SCAN+rVV10": 1.57, "HSE06-D3(BJ)": 2.01}, "dipole_e_Å": 0.05}, {"state": "the path's end", "is": "a minimum", "energy_eV": -0.4, "lengths_Å": {"Si89–N86": 1.71, "N86–H87": 1.77, "Si89–Cl91": 3.8, "H87–Cl91": 1.34}, "stiff_vibrations_per_cm": [2125, 3341], "bonded_neighbours_Å": {"N86": "H88 1.03, Si89 1.71, Si56 1.81", "H87": "Cl91 1.34", "Si89": "N86 1.71, Cl90 2.03, Cl93 2.03, Cl92 2.04", "Cl91": "H87 1.34"}, "hirshfeld_charges_e": {"N86": -0.29, "H87": 0.06, "Si89": 0.39, "Cl91": -0.11}, "gap_eV": {"r²SCAN+rVV10": 1.55, "HSE06-D3(BJ)": 1.99}, "dipole_e_Å": 0.13}, {"state": "the surface after the step", "is": "a minimum", "lengths_Å": {"Si89–N86": 1.67}, "stiff_vibrations_per_cm": [3216], "bonded_neighbours_Å": {"N86": "H88 1.03, Si89 1.67, Si56 1.76", "Si89": "N86 1.67, Cl92 2.03, Cl93 2.04, Cl90 2.05"}, "hirshfeld_charges_e": {"N86": -0.34, "Si89": 0.38}, "gap_eV": {"r²SCAN+rVV10": 1.54, "HSE06-D3(BJ)": 1.99}, "band_edges_from_the_vacuum_eV": {"r²SCAN+rVV10": {"highest_filled": -4.93, "lowest_empty": -3.39}, "HSE06-D3(BJ)": {"highest_filled": -5.23, "lowest_empty": -3.24}}, "dipole_e_Å": 0.19}, {"state": "the leaving gas", "is": "a molecule of HCl", "lengths_Å": {"H87–Cl91": 1.28}, "stiff_vibrations_per_cm": [2973], "bonded_neighbours_Å": {"H87": "Cl91 1.28", "Cl91": "H87 1.28"}, "hirshfeld_charges_e": {"H87": 0.11, "Cl91": -0.11}, "homo_lumo_gap_eV": {"r²SCAN+rVV10": 7.79, "HSE06-D3(BJ)": 8.31}}]}, "structures": {"about": "Positions in Å of the reacting groups and the atoms that hold them, with the vacuum along +z. The slab is periodic in its plane, so two bonded atoms may be printed a cell apart. The minima and saddles are r²SCAN+rVV10's.", "the path's start": "Si56 0.48 2.21 14.95; N86 -0.10 2.62 16.53; H87 0.55 3.08 17.16; H88 -0.57 1.87 17.02; Si89 -1.32 4.57 19.45; Cl90 -1.92 5.61 21.08; Cl91 0.06 3.19 20.01; Cl92 -2.92 3.63 18.64; Cl93 -0.49 5.85 18.13", "saddle 1": "Si56 0.51 2.15 14.97; N86 0.06 2.28 16.70; H87 0.89 2.26 17.29; H88 -0.49 1.45 16.95; Si89 -1.25 4.00 18.13; Cl90 -2.29 5.35 19.30; Cl91 -0.29 2.90 19.57; Cl92 -2.81 3.07 17.19; Cl93 -0.07 5.26 17.04", "saddle 2": "Si56 0.52 2.08 14.90; N86 -0.10 1.91 16.71; H87 0.72 1.47 17.16; H88 -0.92 1.24 16.72; Si89 -0.43 3.32 17.77; Cl90 -0.11 3.01 19.74; Cl91 2.36 2.92 17.58; Cl92 -2.51 3.26 17.64; Cl93 -0.04 5.17 17.05", "the path's end": "Si56 0.54 2.13 14.96; N86 0.12 2.21 16.72; H87 1.68 2.32 17.54; H88 -0.20 1.26 16.98; Si89 -0.80 3.34 17.60; Cl90 -0.51 3.05 19.59; Cl91 2.86 2.48 18.14; Cl92 -2.81 3.16 17.28; Cl93 -0.20 5.20 17.08"}, "run_times": ["search for the step's paths with the learned potential PET-MAD and D3(BJ) (93 atoms): 6,214 s on 16 vCPUs (AMD EPYC).", "first guesses at the step's saddles with the learned potential PET-MAD and D3(BJ) (93 atoms): 393 s on 16 vCPUs (AMD EPYC).", "searches for saddles and their ends with a learned potential, and not DFT, 3 runs (93 atoms): 7 to 355 s each on one shared H100.", "relaxations with a learned potential, and not DFT, 2 runs (91 to 93 atoms): 22 to 29 s each on one shared H100.", "checks of the proposed structures with the learned potential PET-MAD and D3(BJ), 2 runs (93 atoms): 27 to 106 s each on 8 vCPUs (AMD EPYC, Intel Xeon).", "search for the lowest product with the learned potential PET-MAD and D3(BJ) (93 atoms): 444 s on 16 vCPUs (AMD EPYC).", "single points of a molecule or a capped cluster in HSE06-D3(BJ), ωB97M-V, r²SCAN+rVV10, in a triple-zeta basis, in PySCF, 10 runs (2 to 12 atoms): 6 to 90 s each on 8 vCPUs (AMD EPYC, Intel Xeon).", "CCSD(T) of a molecule or a capped cluster in a triple-zeta basis, with MP2 in a quadruple-zeta one, in PySCF, 4 runs (2 to 10 atoms): 5 to 101 s each on 8 vCPUs (AMD EPYC, Intel Xeon).", "CCSD(T) of a molecule or a capped cluster in a triple-zeta basis, with MP2 in a quadruple-zeta one, in PySCF, 6 runs (12 atoms): 181 to 272 s each on 16 vCPUs (AMD EPYC, Intel Xeon)."]}